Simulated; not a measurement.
{"formula": "TiOF2", "space_group": "C222_1", "property": "electronic permittivity and Born charges", "method": {"name": "HSE06 perturbation theory, with the ions held, on the structure from r²SCAN+rVV10", "program": "dft", "known_error": "In our tests of HSE06 on 19 crystals without moments, the electronic permittivity was typically 2% from the measured one, and at worst 35% too low."}, "notes": ["The indices and the reflectance, at normal incidence, hold well below the gap and above the vibrations, and the polarisability is by Clausius and Mossotti's relation. A single permittivity is a mean over directions, and the single index and the reflectance follow from the mean electronic permittivity. The principal indices are listed lowest first, and the birefringence is their spread.", "Tensors have x along a and y in the plane of a and b, and a Born tensor is that of the atom at its site's listed position, with a row for each direction of the field. An element's sites are numbered in the structure's order.", "The structure's stability wasn't tested in HSE06.", "The remaining notes are on the crystal's structure and ground state.", "In a wide-gap oxide of Ti, V, Nb, Ta, Mo or W, the gap in r²SCAN+rVV10 is typically 0 to 15% below the measured edge of absorption, by our tests."], "caution": "The crystal's structure or ground state is in some doubt; see the notes after the results.", "values": {"electronic_permittivity": 3.42, "refractive_index": 1.85, "principal_refractive_indices": [1.746, 1.789, 2.002], "birefringence": 0.255, "reflectance_below_the_gap": 0.089, "electronic_polarisability_Å3_per_formula_unit": 5.15, "electronic_permittivity_tensor": [[3.2, 0, 0], [0, 3.05, 0], [0, 0, 4.01]], "born_charges_e": [{"site": "Ti", "mean": 5.44, "tensor": [[5.08, 0.32, -0.06], [-0.48, 4.55, -0.07], [-0.79, -1.18, 6.7]]}, {"site": "O1", "mean": -2.59, "tensor": [[-0.76, 0, 0], [0, -3.33, -1.96], [0, -3.45, -3.68]]}, {"site": "O2", "mean": -2.69, "tensor": [[-3.43, 0, 2.14], [0, -0.72, 0], [3.49, 0, -3.92]]}, {"site": "F1", "mean": -1.35, "tensor": [[-1.66, 0, -1.12], [0, -0.96, 0], [-0.67, 0, -1.43]]}, {"site": "F2", "mean": -1.38, "tensor": [[-1.5, 0, -0.91], [0, -1.14, 0], [-0.7, 0, -1.49]]}, {"site": "F3", "mean": -1.44, "tensor": [[-1.4, -0.46, 0.58], [-0.77, -1.48, 0.95], [0.68, 0.61, -1.44]]}]}, "structure": {"cell": {"a": 4.913, "b": 8.72, "c": 9.029}, "sites": [["Ti", "8c", 0.2228, 0.1548, 0.3774], ["O", "4a", 0.6933, 0, 0], ["O", "4b", 0, 0.6515, 0.25], ["F", "4b", 0, 0.0202, 0.25], ["F", "4b", 0, 0.2958, 0.25], ["F", "8c", 0.1315, 0.1848, 0.9941]], "relaxed_in": "r²SCAN+rVV10", "starting_structure": "a calculated one from the Materials Project"}, "ground_state": {"method": "r²SCAN+rVV10", "program": "dft", "energy_above_hull_meV_per_atom": 16, "magnetic_order": "none"}, "notes_on_the_results": {"notes": ["The remaining notes are on the crystal's structure and ground state.", "The crystal's relaxation began in space group P2_1 with 16 atoms in the primitive cell, and ended within 0.03 Å of the higher symmetry of space group C222_1.", "The crystal's strongest bonds, judged by their lengths, formed layers before its relaxation, and now form a three-dimensional network.", "The crystal lies 16 meV per atom above another structure of this formula, one from our own calculations in space group P3_121."]}, "run_times": {"this_property": ["HSE06 single point (16 atoms, 18 k-points): 26 s on 16 vCPUs (Intel Xeon).", "HSE06 DFPT permittivity and Born charges with their ground state (16 atoms, 18 k-points, further k-points of its own for the field's response): 58 s on 16 vCPUs (Intel Xeon).", "Together these used 22 vCPU-minutes."]}}